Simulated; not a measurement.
{"formula": "La6Ni6P17", "space_group": "I-43m", "property": "plasma frequency and Fermi velocity", "method": {"name": "r²SCAN", "program": "The DFT code and BoltzTraP2 26.3.1", "known_error": "In our tests on 28 metals, its plasma frequencies missed the measured ones by 13% in the median and were mostly too high, most of all in the magnets Fe and FeSn, at 1.7 and 2.6 times the measured."}, "notes": ["BoltzTraP2 interpolated the bands from 29 irreducible k-points. The sums over the Fermi surface are at 300 K, without spin–orbit coupling. The plasma frequency is Drude's, unscreened. All electrons are taken to have one mean free path λ, which isn't calculated. Correlations that make electrons heavier are left out."], "structure": {"cell": {"a": 10.195}, "sites": [["La", "12e", 0.2896, 0, 0], ["Ni", "12d", 0.25, 0.5, 0], ["P", "2a", 0, 0, 0], ["P", "8c", 0.2151, 0.2151, 0.2151], ["P", "24g", 0.1992, 0.1992, 0.4327]], "relaxed_in": "r²SCAN", "starting_structure": "a calculated one from the Materials Project"}, "values": {"plasma_frequency_eV": 1.59, "rms_fermi_velocity_1e5_m_per_s": 2.85, "resistivity_times_mean_free_path_1e-16_ohm_m2": 58.1}, "ground_state": {"method": "r²SCAN", "program": "dft", "energy_above_hull_meV_per_atom": 0, "magnetic_order": "none"}, "run_times": {"this_property": ["r²SCAN single point with band energies, 3 runs (29 atoms, 5×5×5 k-mesh): from 18 s (bands at 16 k-points) to 2.8 min (bands at 320 k-points) on 16 vCPUs (AMD EPYC), summing to 3.6 min.", "BoltzTraP2, band interpolation and Boltzmann transport, 2 runs (29 atoms, 6 bands): 2 s (16 irreducible k-points) and 2 s (29 irreducible k-points) on 4 vCPUs (Intel Xeon).", "Together these used 58 vCPU-minutes."]}}